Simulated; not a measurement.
{"formula": "FeBe5", "space_group": "F-43m", "property": "surface energy and work function", "of": {"face": "(1 1 1)", "terminations": ["3 Be, with Fe at 1.27 Å beneath it as cut", "Be, with Be at 0.43 Å and Fe at 0.85 Å beneath it as cut"]}, "method": {"name": "r²SCAN on a slab", "program": "dft", "known_error": "In our r²SCAN tests on four faces of Fe and Ni, work functions were 0.25 to 1.0 eV too low, and Fe's mean surface energy matched measurement; other magnets' are untested."}, "notes": ["The slab was started in the crystal's magnetic order, and no other was tried at the face.", "The surface stress is rough: in our test on one face of a metal, it went from 0.8 to 1.9 N/m with the mesh and the thickness.", "The moments are sizes, for each element's outermost atoms, however deep those lie. Each is within a sphere whose radius is about 0.4 of its atom's shortest bond, so a change in that bond at the face changes the value by that alone.", "The cut breaks 60.3 Be–Be (2.08 to 2.46 Å) and 26.8 Fe–Be (2.42 to 2.54 Å) bonds per nm², for the two new faces together.", "The slab's two sides differ, so its energy and stress are their means, and any pair of numbers is in the order of the terminations.", "The slab is bare and stoichiometric. A learned potential (PET-OMat) chose its cut and starting positions, from which r²SCAN relaxed it, with its middle held. A reconstruction may have been missed, and no other thickness was tried.", "The remaining notes are on the crystal's structure and ground state.", "A real form can lie above another if it is made at high pressure or temperature. DFT can also misrank two forms, as r²SCAN puts rutile above anatase, and hcp Co above bcc.", "r²SCAN puts the magnetic metals Cr, Fe and Co too low in energy beside many of their compounds, so one that has been made can seem unstable, most of all where that element is among its competing phases.", "r²SCAN can give a metal moments that are too large, or that the real one lacks, and can choose the wrong order."], "caution": "The crystal's structure or ground state is in some doubt; see the notes after the results.", "values": {"mean_surface_energy_J_per_m2": 2.05, "work_function_eV": [4.73, 5.11], "mean_tensile_surface_stress_averaged_over_directions_N_per_m": 1.1, "outer_atoms_move_out_from_slab_middle_A": [{"Be": -0.17}, {"Be": -0.3}], "moment_within_spheres_of_topmost_atoms_μB": [{"Fe": 1.83}, {"Fe": 2.6}], "their_moment_within_spheres_in_the_crystal_μB": [{"Fe": 2.3}, {"Fe": 2.3}]}, "structure": {"cell": {"a": 5.871}, "sites": [["Fe", "4a", 0, 0, 0], ["Be", "4c", 0.25, 0.25, 0.25], ["Be", "16e", 0.6256, 0.6256, 0.6256]], "relaxed_in": "r²SCAN", "starting_structure": "a calculated one from the Materials Project", "slab": {"atoms": 96, "thickness_A": 13.6, "surface_cell": {"a": 7.18, "b": 8.31, "gamma": 90.0}}}, "ground_state": {"method": "r²SCAN", "program": "dft", "energy_above_hull_meV_per_atom": 77, "magnetic_order": "antiferromagnetic"}, "notes_on_the_results": {"notes": ["The remaining notes are on the crystal's structure and ground state.", "Another structure of this formula, one from Alexandria in space group Cmmm, lies 29 meV per atom below the crystal.", "In its magnetic order, a distortion strains the crystal by up to 0.3% and shifts atoms by up to 0.02 Å, which is averaged out in the structure that is given."]}, "run_times": {"this_property": ["The learned potential PET-OMat, first guess at the structure, which DFT may not use (24 atoms): 10 s on 4 vCPUs (Intel Xeon).", "The learned potential PET-OMat, screening and relaxations of candidate slabs, 4 runs: from 40 s (at most 96 atoms, 1 face) to 3.4 min (at most 96 atoms, 4 faces) on 16 vCPUs (AMD EPYC), summing to 7.1 min.", "r²SCAN relaxation in a fixed cell, 5 runs (spin-polarised, cell with vacuum): from 2.1 min (48 atoms, 49 k-points, 4 steps) to 7.0 min (96 atoms, 28 k-points, 6 steps) on 16 vCPUs (Intel Xeon), summing to 23 min.", "r²SCAN single point, 9 runs (spin-polarised): from 51 s (24 atoms, 1,024 k-points) to 8.0 min (48 atoms, 600 k-points) on 16 vCPUs (Intel Xeon), summing to 34 min.", "Together these used 17 vCPU-hours.", "These runs were for 5 cuts of its faces together."]}}